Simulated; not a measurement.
{"formula": "ScVO2Br2", "space_group": "Pmm2", "property": "orbital make-up of the electronic states", "method": {"name": "r²SCAN+U+rVV10 (U = 1 eV on V), with Löwdin's projections of the states", "program": "our DFT code", "known_error": "In our tests on eleven compounds of Cr to Ni, VASP's U, which acts on other orbitals than our DFT code's, gave the d states 1 to 9 points more of the valence edge, in one made the lowest empty state another band's, and moved the d states' centre up by up to 0.4 eV and the anion's p down by up to 0.6 in the five where those were compared, while another choice of orbitals often changes a share by 10 to 60% of itself."}, "notes": ["Our DFT code projects the states on free atoms' orbitals, made orthogonal by Löwdin's method, and our own script averages over energy, so counts and shares are approximate.", "A shell's centre is the mean energy of the middle 80% of its filled states, over all its element's atoms, and its marks are the means around their 10% and 90% points. Its count includes its share of the bonds, so a formally empty shell has one too.", "What a shell has below the lowest energy that is counted, as in the 2s bands of N, O and F, is left out, so its count can be short.", "Energies are from the valence-band top, and states are counted down to −12 eV. A shell may have gaps between its marks, so its centre is a mean and needn't be a level. Weight in a distant band can pull a mark far out, and the centre too.", "The U lowers the filled states of the shell that it acts on and raises the empty ones, so these figures depend on its size.", "The shares of the highest filled and the lowest empty state are means over any states that are degenerate with them. Those within 0.3 eV can differ, since a flatter band nearby can outweigh that state.", "The rest of the states lies in shells that aren't named, such as most elements' outer s, or in no orbital, as between the atoms. Most metals' empty p shells aren't projected on, so their neighbours' counts and shares take in part of that weight.", "The d shell of Sc is wide enough to take in part of the neighbours' states, so its weight in the filled states can be too high.", "These states are calculated without spin–orbit coupling, which would split Br 4p.", "The remaining notes are on the crystal's structure and ground state.", "In our tests on oxides, the gap in r²SCAN with a U missed measured ones by 0.5 eV on average, and was about as often too wide as too narrow.", "r²SCAN+U+rVV10 can choose the wrong magnetic order, or give one to a crystal that really has none."], "caution": "The crystal's structure or ground state is in some doubt; see the notes after the results.", "values": {"filled_shells": {"Sc 3d": {"electrons_per_atom": 1.3, "centre_eV": -3.81, "lower_mark_eV": -5.5, "upper_mark_eV": -1.7}, "V 3d": {"electrons_per_atom": 3.2, "centre_eV": -2.24, "lower_mark_eV": -5.1, "upper_mark_eV": -0.3}, "O 2p": {"electrons_per_atom": 5.0, "centre_eV": -4.12, "lower_mark_eV": -5.6, "upper_mark_eV": -2.2}, "Br 4p": {"electrons_per_atom": 5.4, "centre_eV": -2.38, "lower_mark_eV": -4.0, "upper_mark_eV": -1.3}}, "shares_within_0.3_eV_of_the_valence_band_top_percent": {"V 3d": 64, "Br 4p": 20, "O 2p": 14, "Sc 3d": 1, "the rest": 2}, "shares_within_0.3_eV_of_the_conduction_band_bottom_percent": {"V 3d": 88, "O 2p": 6, "Br 4p": 2, "Sc 3d": 1, "the rest": 2}, "shares_of_the_highest_filled_state_percent": {"V 3d": 57, "Br 4p": 29, "O 2p": 12, "Sc 3d": 1, "the rest": 1}, "shares_of_the_lowest_empty_state_percent": {"V 3d": 92, "O 2p": 5, "the rest": 3}}, "structure": {"cell": {"a": 3.494, "b": 3.847, "c": 8.521}, "sites": [["Sc", "1a", 0, 0, 0], ["V", "1d", 0.5, 0.5, 0.2135], ["O", "1b", 0, 0.5, 0.0749], ["O", "1c", 0.5, 0, 0.1456], ["Br", "1b", 0, 0.5, 0.4289], ["Br", "1c", 0.5, 0, 0.7668]], "relaxed_in": "r²SCAN+U+rVV10 (U = 1 eV on V)", "starting_structure": "a calculated one from the Open Quantum Materials Database"}, "ground_state": {"method": "r²SCAN+U+rVV10", "program": "our DFT code", "energy_above_hull_meV_per_atom": 16, "magnetic_order": "antiferromagnetic"}, "notes_on_the_results": {"notes": ["The remaining notes are on the crystal's structure and ground state.", "The electrons with a U may settle in several states, and this is the lowest that a search found in this cell."]}, "run_times": {"this_property": ["Our DFT code, r²SCAN+U+rVV10 single point with density of states (12 atoms, 112 k-points, 1,024-point k-mesh for the density of states, spin-polarised): 65 s on 16 vCPUs (Intel Xeon)."]}}